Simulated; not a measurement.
{"formula": "Zr2TiNi4Sb4", "space_group": "I-42m", "property": "second-order optical susceptibility", "method": {"name": "r²SCAN perturbation theory to third order, for the electrons at low frequency with the ions held", "program": "The DFT code, with our own scripts for the figures over directions", "known_error": "In our tests on CdTe, ZnGeP₂, GaAs and ZnO, whose gaps in r²SCAN are under 1.5 eV, the largest entries were 1.2, 1.2, 1.35 and 3.2 times those measured with infrared light (ZnO's by Zu et al., arXiv:2304.14532), and a smaller entry was far rougher."}, "notes": ["The response has local fields but no excitons, and keeps r²SCAN's own gap, which is about 0.6 eV on its k-mesh, though a mesh can miss the band edges.", "d is half of χ⁽²⁾, in Voigt's notation with x, y and z along a, b and c. Symmetry, and Kleinman's at low frequency, gives the entries that aren't listed, and all change sign in the inverted crystal.", "A powder's d is Kurtz and Perry's root mean square over orientations, which ignores phase matching. The largest d is a size, without its sign.", "A direction in square brackets is a lattice vector's.", "The values leave out spin–orbit coupling."], "caution": "The crystal's structure or ground state is in some doubt; see the notes after the results.", "structure": {"cell": {"a": 6.006, "c": 11.909}, "sites": [["Zr", "4d", 0, 0.5, 0.25], ["Ti", "2a", 0, 0, 0], ["Ni", "8i", 0.234, 0.234, 0.1254], ["Sb", "4c", 0, 0.5, 0], ["Sb", "4e", 0, 0, 0.2633]], "relaxed_in": "r²SCAN", "starting_structure": "a calculated one from the Open Quantum Materials Database"}, "values": {"powder_d_pm_per_V": 92.0, "largest_d_with_pump_and_harmonic_polarised_alike_pm_per_V": 126, "light_polarised_for_that_d": "along [221]", "d_pm_per_V": {"d14": -109}, "refractive_indices_for_light_polarised": {"across c": 4.353, "along c": 4.307}, "miller_ratio_pm_per_V": 0.016}, "ground_state": {"method": "r²SCAN", "program": "dft", "energy_above_hull_meV_per_atom": 13, "magnetic_order": "none"}, "notes_on_the_results": {"notes": ["Miller's ratio is the powder's d over the cube of the mean linear susceptibility. The run bounds its own numerical error at 0.20 pm/V in an entry of d.", "The remaining notes are on the crystal's structure and ground state.", "Without spin–orbit coupling, a narrow gap in r²SCAN of a compound of Sb, Te, Hg or Tl can be too wide as well as too narrow."]}, "run_times": {"this_property": ["r²SCAN DFPT Raman tensors and χ⁽²⁾ with their ground state (11 atoms, 4×4×4 k-mesh, 6×6×6 k-mesh for the density and further k-points of its own for the field's response): 5.1 min on 16 vCPUs (Intel Xeon)."]}}